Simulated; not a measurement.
{"formula": "AcRuTlH6", "space_group": "P3m1", "property": "refractive index and optical absorption", "method": {"name": "r²SCAN by independent particles, moved to HSE06's gap, without excitons, local fields, phonons or spin–orbit coupling", "program": "dft", "known_error": "In our tests on 54 crystals with direct gaps over 1.2 eV, it missed the refractive index measured below the gap by 3% on average, while Abbe numbers were about a quarter too high, and absorption near the edge was often only half the measured."}, "notes": ["If this gap lies between the filled and the empty d levels of Ru, excitations within that shell can absorb light far below it.", "The onsets share the error of HSE06's gap. In our tests on 13 compounds of Ru, Rh or Os without moments, to which it gave under 2.3 eV, HSE06's gap was always wider than the measured one, by 0.35 eV on average.", "The remaining notes are on the crystal's structure and ground state.", "The gap in r²SCAN is typically 20 to 30% too narrow, by our tests."], "caution": "Some of these results are doubtful; see the notes after them.", "structure": {"cell": {"a": 5.054, "c": 4.745}, "sites": [["Ac", "1a", 0, 0, 0], ["Ru", "1b", "1/3", "2/3", 0.3208], ["Tl", "1c", "2/3", "1/3", 0.5859], ["H", "3d", 0.1643, 0.8357, 0.5084], ["H", "3d", 0.488, 0.512, 0.1082]], "relaxed_in": "r²SCAN", "starting_structure": "a calculated one from the Alexandria database"}, "values": {"refractive_index_at_long_wavelengths": 2.89, "electronic_permittivity": 8.34, "refractive_index_at_589_nm": 3.26, "refractive_index_at_589_nm_by_polarisation": {"across c": 3.29, "along c": 3.2}, "birefringence_at_long_wavelengths": 0.157, "birefringence_at_589_nm": 0.087, "abbe_number": null, "onset_of_direct_absorption_at_1_per_μm_eV": 2.59, "onset_above_band_gap_eV": 0.03, "onset_of_direct_absorption_at_10_per_μm_eV": 2.67, "direct_absorption_at_589_nm_per_μm": 0, "efficiency_of_an_ideal_solar_cell_0.5_μm_thick_by_direct_absorption_percent": 10.7}, "ground_state": {"method": "r²SCAN", "program": "dft", "energy_above_hull_meV_per_atom": 0, "magnetic_order": "none"}, "notes_on_the_results": {"notes": ["Every transition is moved up by 0.43 eV, which makes the least direct gap 2.59 eV, as in HSE06. The band gap in HSE06 is 2.56 eV, and without phonons nothing is absorbed between the two.", "The transition across r²SCAN's least direct gap, at K, is allowed: its Kane energy 2|p|²/m is 2.79 eV, as a mean over polarisations (0.00 across c and 8.4 along c).", "The polarisations' onsets lie close together: their spread, from where one reaches 1 per μm to where all do, is 0.06 eV.", "Up to 10 eV, the mean ε₂, smoothed by 0.1 eV, has 5 peaks, of which the lowest in energy and the most prominent are 8.9 at 3.1 eV, 11 at 3.9 eV, 11 at 4.7 eV and 12 at 5.6 eV.", "The mean index rises by 0.6133 from 656 to 486 nm, for an Abbe number of 3.7, which doesn't count, since the crystal absorbs at or near those wavelengths.", "Sunlight (AM1.5G) offers 5.5 mA/cm² above the band gap of 2.56 eV, of which a film 500 nm thick on a mirror, with no reflection at its front, absorbs 5.1. With only the radiative loss of a perfect absorber with that gap, a film's efficiency would be 10.7%.", "Spin–orbit coupling, which is left out, narrows the least direct gap by 0.12 eV, and may move the onsets by as much."]}, "run_times": {"this_property": ["HSE06 single point with band energies (9 atoms, 5×5×5 k-mesh, bands at 6 k-points): 31 s on 16 vCPUs (Intel Xeon).", "r²SCAN single point with independent-particle optics, 2 runs (9 atoms, 180 k-points): 17 s (1 k-point for the optics, 30 empty bands) and 6.3 min (42 empty bands, k·p interpolation between the k-points) on 4 vCPUs (Intel Xeon).", "Together these used 35 vCPU-minutes."]}}